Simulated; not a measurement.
{"formula": "GeTe", "space_group": "R3m", "property": "point defect", "of": {"defect": "Ge vacancy"}, "method": {"name": "r²SCAN+rVV10 supercell at one k-point, searched from several starting structures in PBEsol, corrected for its size, and set against HSE06's band edges, with the energies of the states that are stable or nearly so from a larger supercell of 100 atoms", "program": "VASP 6.6.1, with our DFT code for the band edges and the permittivity, and pydefect 0.10.1 for the correction", "known_error": "This sort of defect wasn't checked systematically, but donors' levels deeper than 0.1 eV were 0.4 eV from measured ones on average, and anion vacancies' 0.6 eV; formation energies were 0.5 eV off for Schottky and Frenkel pairs, nearly all in halides, and a like calculation of neutral oxygen vacancies was 0.8 eV off; those tests had no larger supercell."}, "notes": ["Charges from +2 to −2 were calculated, in a supercell of 50 atoms whose images lie 10.8 Å apart. There, at one mean-value k-point, away from Γ, VASP relaxed 14 defect structures with PBEsol, and then, with r²SCAN+rVV10, the best at each charge that the defect held. A relaxation stops, often at its first step in the second functional, once it is predicted to gain under 4 meV more in the first or 8 meV in the second, and that gain is counted. One that runs out of steps may have up to 50 meV left. The size correction (after Kumagai and Oba) uses a static permittivity of 39 to 104 by axis.", "At a charge of 0 or above, the vacancy's holes can bond the anions around it in many ways. So further starting structures brought those anions together, or moved one towards the empty site. The most promising new structures, if any, were also relaxed in r²SCAN+rVV10, and count where it finds them clearly lower. A still lower one isn't ruled out.", "The remaining notes are on the crystal's structure and ground state.", "A real form can lie above another if it is made at high pressure or temperature. DFT can also misrank two forms, as r²SCAN puts rutile above anatase, and hcp Co above bcc.", "Without spin–orbit coupling, a narrow gap in r²SCAN+rVV10 of a compound of Sb, Te, Hg or Tl can be too wide as well as too narrow."], "caution": "Some of these results are doubtful; see the notes after them.", "structure": {"cell": {"a": 4.172, "c": 10.81}, "sites": [["Ge", "3a", 0, 0, 0], ["Te", "3a", 0, 0, 0.4677]], "relaxed_in": "r²SCAN+rVV10", "starting_structure": "a calculated one from the Materials Project"}, "values": {"host_band_gap_eV": 0.73, "stable_charges": [0, -1, -2], "transition_levels": [{"charges": "0/-1", "above_valence_band_eV": 0.0, "below_conduction_band_eV": 0.72, "kind": "shallow acceptor"}, {"charges": "-1/-2", "above_valence_band_eV": 0.0, "below_conduction_band_eV": 0.72, "kind": "shallow acceptor"}], "formation_energy_with_fermi_level_at_valence_band_top_eV": {"0": 0.03, "-1": 0.03, "-2": 0.03}, "formation_energy_with_fermi_level_in_mid_gap_eV": -0.69, "growth_for_these_energies": {"favours_the_defect": "most", "chemical_potentials_from_elements_at_0_K_eV": {"Ge": -0.09}, "in_equilibrium_with": ["elemental Te"]}, "opposite_growth": {"chemical_potentials_from_elements_at_0_K_eV": {"Ge": 0.0}, "in_equilibrium_with": ["elemental Ge"], "adds_to_formation_energy_eV": 0.09}}, "ground_state": {"method": "r²SCAN+rVV10", "program": "our DFT code", "energy_above_hull_meV_per_atom": 24, "magnetic_order": "none"}, "notes_on_the_results": {"notes": ["Aligned by the mean electrostatic potential, HSE06's valence-band top lies 0.09 eV below r²SCAN+rVV10's, and its conduction-band bottom 0.12 eV above r²SCAN+rVV10's, whose gap is 0.52 eV with the supercell's settings. These values leave out spin–orbit coupling, which narrows the ground state's gap by 0.08 eV. Unless it is said below, a deep level stays put while those edges move, so its depth changes by that edge's shift.", "With r²SCAN+rVV10, VASP also relaxed the states that are stable or nearly so in a larger supercell, of 100 atoms whose images lie 14.0 Å apart, and corrected them likewise. That changed their energies by −0.09 eV at −2. The results include those changes, while the structures and any other state's energy are the first cell's. Counting from the valence-band top, the first cell alone gave (0/−1) shallow, under 0.01 eV from the valence-band top by a hydrogen-like model; (−1/−2) shallow, under 0.01 eV from the valence-band top by a hydrogen-like model.", "The level (0/−1) is shallow: no deeper state of its hole was found by a search that began in PBEsol, and a hydrogen-like model with a calculated band mass of 0.18 free-electron masses binds it by under 0.01 eV. The level (−1/−2) is shallow: no deeper state of its hole was found by a search that began in PBEsol, and a hydrogen-like model with a calculated band mass of 0.18 free-electron masses binds it by under 0.01 eV.", "At a charge of −2, its 6 nearest Te (at first 2.81 to 3.23 Å away) move by under 0.05 Å on average.", "With the Fermi level at the valence-band top, the formation energy is 1.97 eV at a charge of +2 and 2.23 eV at +1. By these runs those charges are never stable, and in a larger cell the defect may not keep them.", "With the Fermi level less than 0.71 eV below the conduction-band bottom its energy is below zero, so it would form until it had pushed the Fermi level back.", "The remaining notes are on the crystal's structure and ground state.", "The crystal lies 24 meV per atom above another structure of this formula, one from Alexandria in space group R-3m, whose strongest bonds, judged by their lengths, form layers."]}, "run_times": {"this_property": ["Our DFT code, r²SCAN single point, 2 runs (2 atoms): 4 s (9×9×9 k-mesh) and 7 s (196 k-points) on 4 vCPUs (Intel Xeon).", "Our DFT code, r²SCAN single point with band energies, 4 runs (2 atoms): from 4 s (432 k-points, bands at 45 k-points) to 12 s (432 k-points, bands at 249 k-points) on 4 vCPUs, summing to 24 s.", "Our DFT code, HSE06 single point with band energies (2 atoms, 7×7×7 k-mesh, bands at 8 k-points): 24 s on 16 vCPUs (AMD EPYC).", "Our DFT code, r²SCAN DFPT Γ-point phonons, permittivity and Born charges with their ground state (2 atoms, 9×9×9 k-mesh, 18×18×18 k-mesh for the density and further k-points of its own for the field's response): 2.0 min on 4 vCPUs (AMD EPYC).", "pydefect, finite-size charge corrections, 11 runs: 2 s each on 4 vCPUs, summing to 22 s.", "Its runs, timed or not, include those on the perfect crystal, and any on an element, but not those behind its hull of competing phases."]}}